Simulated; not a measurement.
{"material": "Ge/AlAs₀.₂₅P₀.₇₅ on Ge(110)", "family": "junctions between semiconductors of different families", "design": {"substrate": "Ge", "face": "110", "first": "Ge", "second": "AlAs0.25P0.75"}, "junction": "Ge/AlAs₀.₂₅P₀.₇₅ on Ge(110)", "substrate": "Ge", "face": "110", "method": "VASP. Each layer is strained to the substrate's lattice and relaxed in r²SCAN+rVV10. Its band edges are HSE06's, plus the shift that spin–orbit coupling gives the valence edge in r²SCAN. A superlattice of the two, relaxed in r²SCAN, lines them up. An alloy's conduction edge is the centre of its lowest unfolded valley. Its valence edge comes from the centre of its cell's three top levels, split again by the standard three-band formula, with its parents' calculated splitting under this strain and the cell's own strength of spin–orbit coupling.", "check_against_measurements": {"summary": "Against 14 measured junctions between families, the barrier for holes missed by 0.38 eV on average and by up to 0.75. Ten have germanium or its tin alloy as one side, six of them from one laboratory, and all ten steps came out too large in size. Only two join a III–V to a II–VI, and both came out about 0.2 eV too small. The other two, with silicon and copper chloride, came out 0.6 eV too small, and silicon-rich layers were left out of these rules after that was seen. Ten were measured on (001), where the offset depends on the interface's make-up, and all were calculated on (110). Barriers for electrons missed by 0.34 on average, their changes were no better than predicting none, and the gaps weren't scored.", "properties": {"barrier for holes": {"bar": "missed, with values 0.38 eV off on average against a bar of 0.34, though its error in a change is 0.17 where predicting no change has 0.49", "least_change_taken_as_resolved": "0.65 eV"}}, "failed": {"barrier for electrons": "an error in a change of 0.34 eV, against a bar of 0.17 and 0.33 for predicting no change"}}, "limits": "The atoms are at rest and the interfaces abrupt. Each layer is taken as coherent and uniform, whether or not it could be grown so. This method's gaps are mostly too small, by up to about 0.3 eV in cubic III–V compounds, 0.5 in cubic II–VI ones and 0.9 in ZnO, so it can close a narrow gap that is really open. Real interfaces between families mix and dope each other, which is left out. Against the centre of the top levels in cells of 256 atoms, in r²SCAN without spin–orbit coupling, an alloy's valence edge was mostly within 0.04 eV, but up to 0.12 too low in alloys of very unlike anions, whose highest, partly localised level lay up to 0.18 above it. The small cell also mixes the valleys, so the conduction edge can lie 0.3 eV above the cell's lowest level, and is then uncertain by about 0.1.", "definition": "A barrier is the step in energy that a carrier meets in passing from the first layer into the second, as the mean of the superlattice's two interfaces. For electrons it is the second layer's conduction edge less the first's, and for holes the first layer's valence edge less the second's.", "barriers_eV": {"HSE06": {"electrons": -0.209, "holes": 1.395}, "HSE06 with spin–orbit coupling": {"electrons": -0.209, "holes": 1.477}}, "alignment_as_calculated": "of type II, with electrons in the second layer and holes in the first, whose edges lie 0.51 eV apart (within the method's error of touching), though its smaller barrier is near enough to zero for the method's error to change the type", "first_layer": {"material": "Ge", "cell": "four atoms", "unstrained_a_by_Vegards_law_A": 5.65, "mean_strain_in_plane_percent": 0.0, "strain_along_growth_axis_percent": -0.0, "mean_tensile_stress_in_plane_GPa": -0.1, "mean_bond_lengths_A": {"Ge–Ge": 2.447}, "band_gap_eV": {"HSE06": 0.812, "HSE06 with spin–orbit coupling": 0.716}, "HSE06_valleys_above_conduction_edge_eV": {"L": [-0.0, -0.0, 0.0, 0.0], "Γ": [0.09], "Δ": [0.24, 0.24, 0.24], "X": [0.44, 0.44, 0.44]}, "r2SCAN_splitting_of_top_two_valence_bands_eV": 0.0, "structure_before_relaxing": {"cell_A": [[3.995, 0.0, 0.0], [0.0, 5.65, 0.0], [0.0, 0.0, 3.995]], "symbols": ["Ge", "Ge", "Ge", "Ge"], "positions_A": [[0.0, 0.0, 0.999], [0.0, 1.412, 2.996], [1.998, 2.825, 2.996], [1.998, 4.238, 0.999]]}, "structure_after_relaxing": {"cell_A": [[3.995, 0.0, 0.0], [0.0, 5.65, 0.0], [0.0, 0.0, 3.995]], "symbols": ["Ge", "Ge", "Ge", "Ge"], "positions_A": [[0.0, 0.0, 0.999], [0.0, 1.412, 2.996], [1.998, 2.825, 2.996], [1.998, 4.238, 0.999]]}}, "second_layer": {"material": "AlAs0.25P0.75", "cell": "one special quasirandom structure of 32 atoms", "unstrained_a_by_Vegards_law_A": 5.514, "mean_strain_in_plane_percent": 2.47, "strain_along_growth_axis_percent": -1.36, "mean_tensile_stress_in_plane_GPa": 4.4, "mean_bond_lengths_A": {"Al–As": 2.463, "Al–P": 2.402}, "band_gap_eV": {"HSE06": 1.998, "HSE06 with spin–orbit coupling": 1.984}, "HSE06_valleys_above_conduction_edge_eV": {"X": [0.0, 0.0, 0.03], "Δ": [0.15, 0.16, 0.18], "L": [0.89, 0.89, 1.18, 1.18], "Γ": [1.23]}, "splitting_of_top_two_valence_bands_from_its_parents_under_this_strain_eV": 0.249, "small_cells_own_highest_level_above_the_valence_edge_eV": 0.041, "structure_before_relaxing": {"cell_A": [[7.99, 0.0, 0.0], [0.0, 11.3, 0.0], [0.0, 0.0, 7.685]], "symbols": ["Al", "As", "Al", "As", "Al", "P", "Al", "P", "Al", "P", "Al", "As", "Al", "P", "Al", "As", "Al", "P", "Al", "P", "Al", "P", "Al", "P", "Al", "P", "Al", "P", "Al", "P", "Al", "P"], "positions_A": [[0.0, 0.0, 0.961], [0.0, 1.412, 2.882], [1.998, 2.825, 2.882], [1.998, 4.238, 0.961], [0.0, 0.0, 4.803], [0.0, 1.412, 6.724], [1.998, 2.825, 6.724], [1.998, 4.238, 4.803], [0.0, 5.65, 0.961], [0.0, 7.062, 2.882], [1.998, 8.475, 2.882], [1.998, 9.888, 0.961], [0.0, 5.65, 4.803], [0.0, 7.062, 6.724], [1.998, 8.475, 6.724], [1.998, 9.888, 4.803], [3.995, 0.0, 0.961], [3.995, 1.412, 2.882], [5.993, 2.825, 2.882], [5.993, 4.238, 0.961], [3.995, 0.0, 4.803], [3.995, 1.412, 6.724], [5.993, 2.825, 6.724], [5.993, 4.238, 4.803], [3.995, 5.65, 0.961], [3.995, 7.062, 2.882], [5.993, 8.475, 2.882], [5.993, 9.888, 0.961], [3.995, 5.65, 4.803], [3.995, 7.062, 6.724], [5.993, 8.475, 6.724], [5.993, 9.888, 4.803]]}, "structure_after_relaxing": {"cell_A": [[7.99, 0.0, 0.0], [0.0, 11.3, 0.0], [0.0, 0.0, 7.692]], "symbols": ["Al", "As", "Al", "As", "Al", "P", "Al", "P", "Al", "P", "Al", "As", "Al", "P", "Al", "As", "Al", "P", "Al", "P", "Al", "P", "Al", "P", "Al", "P", "Al", "P", "Al", "P", "Al", "P"], "positions_A": [[-0.044, -0.017, 0.921], [-0.019, 1.441, 2.89], [2.042, 2.815, 2.925], [2.004, 4.265, 0.954], [-0.051, -0.024, 4.847], [-0.022, 1.437, 6.724], [1.999, 2.78, 6.691], [2.005, 4.26, 4.817], [-0.049, 5.662, 0.962], [-0.022, 7.063, 2.893], [1.997, 8.389, 2.884], [2.005, 9.892, 0.956], [-0.009, 5.626, 4.808], [-0.022, 7.063, 6.722], [2.003, 8.382, 6.73], [2.005, 9.892, 4.813], [4.039, 0.02, 0.959], [4.018, 1.437, 2.891], [5.952, 2.868, 2.887], [5.986, 4.262, 0.953], [4.046, 0.012, 4.81], [4.016, 1.438, 6.724], [5.991, 2.831, 6.727], [5.986, 4.263, 4.816], [4.044, 5.67, 0.955], [4.016, 7.064, 2.893], [5.992, 8.47, 2.891], [5.985, 9.888, 0.955], [4.004, 5.634, 4.814], [4.017, 7.065, 6.722], [5.986, 8.462, 6.724], [5.985, 9.889, 4.813]]}}, "superlattice_before_relaxing": {"cell_A": [[7.99, 0.0, 0.0], [0.0, 11.3, 0.0], [0.0, 0.0, 31.364]], "symbols": ["Ge", "Ge", "Ge", "Ge", "Ge", "Ge", "Ge", "Ge", "Ge", "Ge", "Ge", "Ge", "Ge", "Ge", "Ge", "Ge", "Ge", "Ge", "Ge", "Ge", "Ge", "Ge", "Ge", "Ge", "Ge", "Ge", "Ge", "Ge", "Ge", "Ge", "Ge", "Ge", "Ge", "Ge", "Ge", "Ge", "Ge", "Ge", "Ge", "Ge", "Ge", "Ge", "Ge", "Ge", "Ge", "Ge", "Ge", "Ge", "Ge", "Ge", "Ge", "Ge", "Ge", "Ge", "Ge", "Ge", "Ge", "Ge", "Ge", "Ge", "Ge", "Ge", "Ge", "Ge", "Al", "As", "Al", "As", "Al", "P", "Al", "P", "Al", "P", "Al", "As", "Al", "P", "Al", "As", "Al", "P", "Al", "P", "Al", "P", "Al", "P", "Al", "P", "Al", "P", "Al", "P", "Al", "P", "Al", "As", "Al", "As", "Al", "P", "Al", "P", "Al", "P", "Al", "As", "Al", "P", "Al", "As", "Al", "P", "Al", "P", "Al", "P", "Al", "P", "Al", "P", "Al", "P", "Al", "P", "Al", "P"], "positions_A": [[7.99, 0.0, 0.999], [7.99, 1.412, 2.996], [1.998, 2.825, 2.996], [1.998, 4.238, 0.999], [7.99, 0.0, 4.994], [7.99, 1.412, 6.992], [1.998, 2.825, 6.992], [1.998, 4.238, 4.994], [7.99, 0.0, 8.989], [7.99, 1.412, 10.987], [1.998, 2.825, 10.987], [1.998, 4.238, 8.989], [7.99, 0.0, 12.984], [7.99, 1.412, 14.982], [1.998, 2.825, 14.982], [1.998, 4.238, 12.984], [7.99, 5.65, 0.999], [7.99, 7.062, 2.996], [1.998, 8.475, 2.996], [1.998, 9.888, 0.999], [7.99, 5.65, 4.994], [7.99, 7.062, 6.992], [1.998, 8.475, 6.992], [1.998, 9.888, 4.994], [7.99, 5.65, 8.989], [7.99, 7.062, 10.987], [1.998, 8.475, 10.987], [1.998, 9.888, 8.989], [7.99, 5.65, 12.984], [7.99, 7.062, 14.982], [1.998, 8.475, 14.982], [1.998, 9.888, 12.984], [3.995, 0.0, 0.999], [3.995, 1.412, 2.996], [5.993, 2.825, 2.996], [5.993, 4.238, 0.999], [3.995, 0.0, 4.994], [3.995, 1.412, 6.992], [5.993, 2.825, 6.992], [5.993, 4.238, 4.994], [3.995, 0.0, 8.989], [3.995, 1.412, 10.987], [5.993, 2.825, 10.987], [5.993, 4.238, 8.989], [3.995, 0.0, 12.984], [3.995, 1.412, 14.982], [5.993, 2.825, 14.982], [5.993, 4.238, 12.984], [3.995, 5.65, 0.999], [3.995, 7.062, 2.996], [5.993, 8.475, 2.996], [5.993, 9.888, 0.999], [3.995, 5.65, 4.994], [3.995, 7.062, 6.992], [5.993, 8.475, 6.992], [5.993, 9.888, 4.994], [3.995, 5.65, 8.989], [3.995, 7.062, 10.987], [5.993, 8.475, 10.987], [5.993, 9.888, 8.989], [3.995, 5.65, 12.984], [3.995, 7.062, 14.982], [5.993, 8.475, 14.982], [5.993, 9.888, 12.984], [7.946, 11.283, 16.901], [7.971, 1.441, 18.87], [2.042, 2.815, 18.905], [2.004, 4.265, 16.934], [7.94, 11.276, 20.827], [7.969, 1.437, 22.704], [1.999, 2.78, 22.672], [2.005, 4.26, 20.797], [7.941, 5.662, 16.942], [7.968, 7.063, 18.873], [1.997, 8.389, 18.865], [2.005, 9.892, 16.936], [7.982, 5.626, 20.788], [7.968, 7.063, 22.703], [2.003, 8.382, 22.711], [2.005, 9.892, 20.794], [4.039, 0.02, 16.94], [4.018, 1.437, 18.871], [5.952, 2.868, 18.867], [5.986, 4.262, 16.934], [4.046, 0.012, 20.79], [4.016, 1.438, 22.705], [5.991, 2.831, 22.708], [5.986, 4.263, 20.796], [4.044, 5.67, 16.936], [4.016, 7.064, 18.873], [5.992, 8.47, 18.871], [5.985, 9.888, 16.936], [4.004, 5.634, 20.795], [4.017, 7.065, 22.702], [5.986, 8.462, 22.704], [5.985, 9.889, 20.794], [7.946, 11.283, 24.593], [7.971, 1.441, 26.562], [2.042, 2.815, 26.597], [2.004, 4.265, 24.626], [7.94, 11.276, 28.519], [7.969, 1.437, 30.396], [1.999, 2.78, 30.364], [2.005, 4.26, 28.489], [7.941, 5.662, 24.634], [7.968, 7.063, 26.565], [1.997, 8.389, 26.557], [2.005, 9.892, 24.628], [7.982, 5.626, 28.48], [7.968, 7.063, 30.395], [2.003, 8.382, 30.403], [2.005, 9.892, 28.485], [4.039, 0.02, 24.632], [4.018, 1.437, 26.563], [5.952, 2.868, 26.559], [5.986, 4.262, 24.625], [4.046, 0.012, 28.482], [4.016, 1.438, 30.397], [5.991, 2.831, 30.4], [5.986, 4.263, 28.488], [4.044, 5.67, 24.627], [4.016, 7.064, 26.565], [5.992, 8.47, 26.563], [5.985, 9.888, 24.628], [4.004, 5.634, 28.487], [4.017, 7.065, 30.394], [5.986, 8.462, 30.396], [5.985, 9.889, 28.486]]}, "superlattice_after_relaxing": {"cell_A": [[7.99, 0.0, 0.0], [0.0, 11.3, 0.0], [0.0, 0.0, 31.364]], "symbols": ["Ge", "Ge", "Ge", "Ge", "Ge", "Ge", "Ge", "Ge", "Ge", "Ge", "Ge", "Ge", "Ge", "Ge", "Ge", "Ge", "Ge", "Ge", "Ge", "Ge", "Ge", "Ge", "Ge", "Ge", "Ge", "Ge", "Ge", "Ge", "Ge", "Ge", "Ge", "Ge", "Ge", "Ge", "Ge", "Ge", "Ge", "Ge", "Ge", "Ge", "Ge", "Ge", "Ge", "Ge", "Ge", "Ge", "Ge", "Ge", "Ge", "Ge", "Ge", "Ge", "Ge", "Ge", "Ge", "Ge", "Ge", "Ge", "Ge", "Ge", "Ge", "Ge", "Ge", "Ge", "Al", "As", "Al", "As", "Al", "P", "Al", "P", "Al", "P", "Al", "As", "Al", "P", "Al", "As", "Al", "P", "Al", "P", "Al", "P", "Al", "P", "Al", "P", "Al", "P", "Al", "P", "Al", "P", "Al", "As", "Al", "As", "Al", "P", "Al", "P", "Al", "P", "Al", "As", "Al", "P", "Al", "As", "Al", "P", "Al", "P", "Al", "P", "Al", "P", "Al", "P", "Al", "P", "Al", "P", "Al", "P"], "positions_A": [[7.99, 0.046, 1.001], [7.992, 1.518, 2.967], [1.997, 2.94, 2.987], [1.996, 4.257, 0.932], [7.991, 0.098, 4.967], [7.989, 1.51, 6.968], [1.997, 2.924, 6.987], [1.998, 4.335, 4.99], [7.99, 0.099, 8.967], [7.992, 1.512, 10.961], [1.997, 2.929, 10.988], [1.998, 4.337, 8.986], [7.988, 0.12, 12.962], [7.976, 1.438, 15.017], [1.998, 2.841, 14.938], [1.996, 4.342, 12.994], [7.988, 5.687, 0.997], [7.992, 7.173, 2.959], [1.998, 8.596, 3.0], [1.996, 9.911, 0.946], [7.99, 5.75, 4.961], [7.989, 7.159, 6.968], [1.998, 8.572, 6.992], [1.998, 9.984, 5.001], [7.99, 5.75, 8.972], [7.992, 7.16, 10.972], [1.998, 8.578, 10.986], [1.998, 9.985, 8.986], [7.987, 5.764, 12.978], [7.977, 7.095, 15.028], [2.0, 8.491, 14.912], [1.996, 9.999, 12.981], [3.995, 0.043, 0.987], [3.994, 1.518, 2.958], [5.993, 2.935, 2.99], [5.994, 4.259, 0.94], [3.995, 0.099, 4.963], [3.996, 1.51, 6.968], [5.993, 2.925, 6.991], [5.992, 4.334, 4.991], [3.995, 0.1, 8.971], [3.993, 1.512, 10.971], [5.993, 2.922, 10.996], [5.992, 4.335, 8.994], [3.998, 0.117, 12.976], [4.008, 1.44, 15.033], [5.992, 2.886, 14.968], [5.994, 4.347, 12.994], [3.998, 5.682, 1.004], [3.994, 7.172, 2.961], [5.992, 8.592, 2.984], [5.995, 9.914, 0.927], [3.996, 5.75, 4.963], [3.996, 7.159, 6.968], [5.992, 8.574, 6.99], [5.993, 9.984, 4.991], [3.996, 5.75, 8.97], [3.993, 7.159, 10.97], [5.992, 8.572, 10.999], [5.992, 9.983, 8.994], [3.998, 5.76, 12.972], [4.008, 7.096, 15.014], [5.989, 8.537, 14.962], [5.994, 10.004, 12.994], [7.939, 11.2, 16.944], [7.97, 1.354, 18.912], [2.042, 2.711, 18.926], [2.005, 4.207, 16.983], [7.94, 11.188, 20.857], [7.969, 1.352, 22.729], [1.999, 2.693, 22.681], [2.005, 4.173, 20.807], [7.937, 5.592, 16.99], [7.967, 6.971, 18.928], [1.998, 8.277, 18.874], [2.005, 9.823, 16.97], [7.982, 5.535, 20.824], [7.969, 6.98, 22.726], [2.003, 8.298, 22.713], [2.005, 9.806, 20.789], [4.045, -0.058, 16.997], [4.02, 1.35, 18.925], [5.952, 2.769, 18.884], [5.984, 4.194, 16.968], [4.046, -0.077, 20.825], [4.016, 1.353, 22.729], [5.991, 2.744, 22.714], [5.986, 4.177, 20.806], [4.047, 5.605, 16.977], [4.018, 6.971, 18.926], [5.992, 8.363, 18.895], [5.984, 9.811, 16.984], [4.004, 5.543, 20.83], [4.016, 6.982, 22.726], [5.987, 8.376, 22.711], [5.985, 9.804, 20.804], [7.946, 11.199, 24.614], [7.97, 1.355, 26.584], [2.042, 2.725, 26.592], [2.003, 4.181, 24.627], [7.943, 11.169, 28.531], [7.984, 1.363, 30.383], [1.998, 2.725, 30.359], [2.006, 4.175, 28.466], [7.942, 5.576, 24.648], [7.968, 6.98, 26.574], [1.998, 8.301, 26.555], [2.005, 9.808, 24.63], [7.986, 5.525, 28.475], [7.984, 6.987, 30.369], [2.0, 8.326, 30.422], [2.007, 9.8, 28.477], [4.039, -0.067, 24.646], [4.019, 1.352, 26.573], [5.952, 2.781, 26.547], [5.986, 4.18, 24.621], [4.042, -0.091, 28.48], [4.001, 1.367, 30.366], [5.992, 2.735, 30.363], [5.985, 4.176, 28.461], [4.043, 5.584, 24.643], [4.018, 6.981, 26.577], [5.992, 8.383, 26.55], [5.985, 9.806, 24.624], [4.0, 5.537, 28.488], [4.001, 6.989, 30.383], [5.99, 8.364, 30.365], [5.984, 9.795, 28.46]]}, "run_times": ["r²SCAN+rVV10 relaxation of a strained layer in VASP, 2 runs (4 to 32 atoms): 65 to 1,145 s each on 16 vCPUs (AMD EPYC, Intel Xeon).", "r²SCAN and HSE06 levels of a strained layer in VASP, 2 runs (4 to 32 atoms): 246 to 656 s each on 16 vCPUs (AMD EPYC, Intel Xeon).", "r²SCAN levels of a strained layer, without and with spin–orbit coupling, in VASP, 2 runs (4 to 32 atoms): 62 to 374 s each on 16 vCPUs (AMD EPYC, Intel Xeon).", "r²SCAN relaxation of the superlattice in VASP (128 atoms): 1,479 s on 60 vCPUs (AMD EPYC)."]}